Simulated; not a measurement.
{"formula": "CaCuAu4", "space_group": "C2/m", "property": "relaxed structure and formation energy", "method": {"name": "r²SCAN", "program": "dft", "known_error": "On alloys and other crystals with few anions or none in our tests, it missed measured formation enthalpies by 0.05 eV per atom and volumes by 1.5% on average. Its competing phases and elements may have used any of our builds. Put on one zero, their energies agreed within 0.13 meV per atom in nine of ten, but about one magnetic run in fifty ended in another state."}, "notes": ["A learned potential took the relaxation's first steps, and DFT finished it. No distortion of lower symmetry was looked for, except any that an order of spins or orbitals brings, so the crystal may be unstable against one.", "The values with spin–orbit coupling rest on a further run, with no atom moved. All the others leave it out.", "The hull is built from a list of measured and predicted phases of these elements, in the same method. Most of those were relaxed by a learned potential and then loosely by DFT, which in a few left the potential's cell as it was.", "In our tests the cohesive energies of 22 transition metals missed by 0.4 eV per atom on average, and a compound carries its elements' errors in proportion.", "The states at the Fermi level are averaged over about 0.1 eV.", "A label such as Au1 counts that element's sites, in the structure's order.", "The formation energy is relative to fcc Ca, fcc Cu and fcc Au.", "Our list of phases has no other structure of this formula, so none was compared."], "values": {"formation_energy_eV_per_atom": -0.383, "energy_above_hull_meV_per_atom": 58, "cohesive_energy_eV_per_atom": 3.66, "band_gap_eV": 0.0, "states_at_fermi_level_per_eV_per_atom": 0.25, "unenhanced_sommerfeld_coefficient_mJ_per_K2_per_mol_of_atoms": 0.59, "density_g_per_cm3": 13.13, "volume_Å3_per_atom": 18.79, "magnetic_order": "none", "formation_energy_with_spin_orbit_eV_per_atom": -0.377, "band_gap_with_spin_orbit_eV": 0.0, "states_at_fermi_level_with_spin_orbit_per_eV_per_atom": 0.26, "dimensions_of_bonding": 3, "is_polar": false, "nearest_neighbours_Å": {"Cu–Cu": 2.4, "Cu–Au": 2.55, "Ca–Au": 2.96}, "neighbours": {"Ca": "12 Au at 2.96 to 3.46 Å and 1 Cu at 3.38 Å", "Cu": "1 Cu at 2.40 Å, 8 Au at 2.55 to 2.81 Å and 1 Ca at 3.38 Å [1 more Cu at 3.08 Å]", "Au1": "2 Cu at 2.55 Å, 7 Au at 2.73 to 3.16 Å and 2 Ca at 2.96 Å", "Au2": "2 Cu at 2.72 and 2.78 Å, 6 Au (2 at 2.87 and 4 at 3.05 Å) and 4 Ca (1 at 2.97, 1 at 3.02 and 2 at 3.46 Å)", "Au3": "2 Cu at 2.66 and 2.81 Å, 6 Au at 2.77 to 3.16 Å and 3 Ca (1 at 2.98, 1 at 3.24 and 1 at 3.27 Å)"}, "lowest_mixture_of_other_formulas": [{"formula": "Ca2Au7", "space_group": "Cmcm", "share_of_atoms": 0.711, "formation_energy_eV_per_atom": -0.571, "structure_is_by_analogy": true}, {"formula": "Cu3Au", "space_group": "Pm-3m", "share_of_atoms": 0.175, "formation_energy_eV_per_atom": -0.041, "structure_is_from": "the Materials Project"}, {"formula": "CaCu4Au8", "space_group": "I4/mmm", "share_of_atoms": 0.114, "formation_energy_eV_per_atom": -0.246, "structure_is_from": "OQMD"}], "energy_above_that_mixture_meV_per_atom": 58}, "structure": {"cell": {"a": 13.237, "b": 6.781, "c": 5.39, "beta": 111.18}, "sites": [["Ca", "4i", 0.2123, 0, 0.1624], ["Cu", "4i", 0.4798, 0, 0.2644], ["Au", "4g", 0, 0.2013, 0], ["Au", "4i", 0.3185, 0, 0.7613], ["Au", "8j", 0.1153, 0.2045, 0.5796]], "relaxed_in": "r²SCAN", "before_relaxation": {"source": "a calculated one from the Alexandria database", "space_group": "C2/m", "cell": {"a": 13.392, "b": 6.917, "c": 5.389, "beta": 110.52}, "sites": [["Ca", "4i", 0.2118, 0, 0.1647], ["Cu", "4i", 0.4799, 0, 0.2613], ["Au", "4g", 0, 0.199, 0], ["Au", "4i", 0.3189, 0, 0.7616], ["Au", "8j", 0.1156, 0.2042, 0.5823]]}}, "notes_on_the_results": {"notes": ["No lower state came from starting with parallel spins.", "Its electrons could fill whole bands, but these overlap the next by at least 1.15 eV."]}, "run_times": {"relaxation_and_ground_state": ["The learned potential PET-MAD, first guess at the structure, which DFT may not use (12 atoms): 14 s on 4 vCPUs (AMD EPYC).", "r²SCAN single point, 2 runs (12 atoms): 33 s (147 k-points, light settings) and 43 s (48 k-points, spin-polarised) on 4 vCPUs (Intel Xeon).", "r²SCAN single point, 3 runs (12 atoms): from 19 s (147 k-points, spin-polarised, light settings) to 31 s (384 k-points) on 16 vCPUs (Intel Xeon), summing to 70 s.", "r²SCAN relaxation, 2 runs (12 atoms): 11 s (189 k-points, 6 steps) and 14 s (384 k-points, 4 steps) on 16 vCPUs (AMD EPYC).", "r²SCAN single point with band energies (12 atoms, 192 k-points, bands at 268 k-points): 41 s on 16 vCPUs (Intel Xeon).", "r²SCAN single point with density of states (12 atoms, 100 k-points, 800-point k-mesh for the density of states): 13 s on 16 vCPUs (AMD EPYC).", "r²SCAN+SOC single point with density of states (12 atoms, 100 k-points, 800-point k-mesh for the density of states): 2.2 min on 16 vCPUs (Intel Xeon).", "Together these used 81 vCPU-minutes."]}}